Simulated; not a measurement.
{"material": "amorphous Sb₁₈Ge₁₇Te₆₅", "family": "infrared chalcogenide glasses", "design": {"base": "Te", "second": "Ge", "second_percent": 17, "third": "Sb", "third_percent": 18, "fourth": null, "fourth_percent": 0}, "nominal_atomic_percent": {"Ge": 17.0, "Sb": 18.0, "Te": 65.0}, "method": "One cell of this glass, which learned potentials quenched from the melt and DFT then relaxed. One cell's values scatter about the glass's. The melts were cooled under a load, which was chosen to bring six trial glasses near their measured densities. So fast a quench leaves more disorder than a real glass has, and the composition may really crystallise or unmix. VASP then calculated the cells in r²SCAN+rVV10 at one k-point, without spin. A cell counts as relaxed if no force is over 0.15 eV/Å. A learned potential proposes how the ions follow a strain or a field, and directions in which it slides are pinned. That can leave one cell's modulus a fifth too high. The moduli are Voigt's averages, an upper bound. Neighbours are counted within 0.4 Å of the sum of their covalent radii but not across four-membered rings, and their means are over the atoms. The mean bond length averages each kind of bond's median. The formation energy is from the elements' crystals and molecules, whose runs had their own cutoff and k-meshes, with no correction. The electrons' responses are plain r²SCAN's. The spectrum is of independent electrons on a finer mesh, with the empty bands raised by HSE06's shift. Tauc's line is fitted where α is 100,000 to 400,000 per cm. The index is at 1550 nm, from that spectrum alone. The index leaves out the defects' absorption, below the Tauc gap or under 0.25 eV in r²SCAN. A nearly gapless cell's index can be a fifth from the others'.", "check_against_measurements": {"summary": "Against measurements on chalcogenide films and glasses, this method's mean error, and its root-mean-square error in a change, were: density 3% low and 4% (32 cases, and 1 with no value); Young's modulus 14% low and 20% (32 cases); index 7% high and 11% (18 cases); dielectric constant κ 4% high and 24% (8 cases, and 2 with no value); Tauc gap 22% low and 29% (27 cases). Over amorphous materials of all sorts, they were 1% high and 2% for 50 bond lengths, and 1% high and 13% for 53 coordination numbers. Between like materials the Tauc gap did no better than predicting no change. There were too few cases to judge dielectric constant κ. No formation energy or thermal conductivity was compared.", "properties": {"density": {"bar": "met", "least_change_taken_as_resolved": "10%"}, "Young's modulus": {"bar": "missed, with an error in a change of 20%, against a bar of 13% and 44% for predicting no change", "least_change_taken_as_resolved": "22%"}, "refractive index": {"bar": "missed, with an error in a change of 11%, against a bar of 3.5% and 22% for predicting no change", "least_change_taken_as_resolved": "13%"}, "mean bond length": {"bar": "missed, with an error in a change of 2.7% among films, against a bar of 2% and 22% for predicting no change", "least_change_taken_as_resolved": "4%"}, "mean coordination number": {"bar": "missed, with an error in a change of 13% (15% among films), against a bar of 10% and 69% for predicting no change", "least_change_taken_as_resolved": "17%"}}, "failed": {"Tauc gap, between like materials": "an error in a change of 29%, against a bar of 9% and 24% for predicting no change"}}, "atoms_in_the_cell": {"Ge": 17, "Sb": 18, "Te": 65}, "density_g_per_cm3": 5.669, "youngs_modulus_gpa": 21.79, "mean_coordination": 2.6, "mean_bond_length_angstrom": 2.819, "formation_energy_ev_per_atom": 0.032, "bulk_modulus_gpa": 18.579, "shear_modulus_gpa": 8.352, "failures": [], "structure_from_the_learned_potential": {"cubic_cell_side_angstrom": 14.897, "positions_angstrom": {"Ge": [[1.055, 7.387, 11.861], [5.161, 0.711, 3.507], [8.511, 6.88, 7.393], [4.165, 6.54, 14.376], [6.466, 4.165, 12.427], [13.992, 13.506, 3.648], [7.804, 3.492, 6.761], [3.868, 12.234, 14.107], [9.315, 8.879, 0.733], [7.224, 8.575, 12.48], [0.201, 3.771, 5.414], [13.209, 2.311, 2.689], [0.695, 8.772, 0.881], [9.179, 2.324, 13.111], [6.608, 14.648, 13.851], [12.146, 12.152, 7.258], [12.501, 13.756, 10.635]], "Sb": [[3.734, 2.948, 6.145], [0.087, 9.678, 5.961], [11.807, 4.313, 7.314], [3.777, 9.827, 12.944], [6.92, 12.045, 9.539], [5.566, 6.263, 6.891], [6.917, 6.314, 2.617], [11.246, 10.535, 3.714], [3.245, 7.565, 3.778], [2.457, 11.739, 3.317], [12.937, 1.345, 13.541], [9.608, 0.516, 8.542], [2.701, 2.585, 10.202], [12.561, 5.81, 2.663], [0.815, 11.118, 9.939], [7.346, 13.185, 5.547], [12.456, 5.216, 13.379], [10.368, 11.03, 12.207]], "Te": [[8.436, 10.913, 3.782], [12.432, 0.116, 8.305], [7.206, 1.894, 11.345], [5.855, 0.388, 7.074], [14.427, 11.037, 2.942], [5.891, 11.2, 7.007], [6.808, 6.079, 10.662], [13.719, 5.976, 6.221], [5.192, 12.899, 3.424], [0.527, 8.637, 8.693], [0.389, 7.568, 3.328], [9.221, 0.261, 14.884], [2.745, 5.711, 6.104], [5.479, 1.465, 0.849], [4.681, 8.436, 8.563], [8.24, 4.483, 14.304], [13.332, 7.038, 11.395], [10.621, 6.441, 9.097], [4.964, 3.462, 8.768], [4.055, 11.317, 10.479], [12.383, 11.416, 14.24], [9.099, 4.183, 9.856], [2.82, 0.941, 14.25], [13.866, 3.066, 9.302], [9.472, 5.277, 5.482], [9.256, 12.707, 7.842], [9.999, 7.587, 2.871], [8.928, 9.447, 6.693], [9.844, 8.087, 13.188], [12.727, 11.179, 10.168], [8.054, 1.434, 2.249], [14.703, 3.51, 13.675], [0.176, 4.179, 2.65], [12.9, 2.046, 5.268], [3.97, 4.113, 13.054], [6.272, 12.353, 0.487], [13.561, 0.011, 1.496], [3.988, 6.848, 10.739], [10.13, 13.928, 11.683], [14.561, 14.563, 11.963], [1.085, 4.839, 9.722], [3.837, 13.865, 12.026], [11.716, 9.341, 6.491], [12.903, 7.338, 0.325], [6.07, 3.691, 4.648], [2.863, 10.065, 5.648], [0.926, 10.072, 12.717], [11.194, 3.508, 1.548], [4.198, 5.367, 1.94], [1.275, 14.294, 4.985], [1.946, 13.422, 0.521], [10.147, 11.456, 1.033], [8.324, 9.644, 10.088], [7.404, 11.433, 12.878], [6.73, 8.596, 0.838], [9.129, 1.321, 5.872], [6.178, 8.095, 4.737], [0.016, 12.307, 7.064], [3.511, 14.027, 7.937], [11.571, 13.311, 4.67], [2.497, 1.411, 3.393], [1.461, 1.1, 8.097], [1.469, 6.492, 14.417], [11.345, 2.64, 11.553], [3.364, 9.618, 1.465]]}}, "structure_relaxed_by_dft": {"cubic_cell_side_angstrom": 15.086, "positions_angstrom": {"Ge": [[1.038, 7.385, 12.091], [5.158, 0.709, 3.447], [8.724, 6.629, 7.656], [4.187, 6.696, 14.598], [6.549, 4.369, 12.518], [14.186, 13.619, 3.656], [7.919, 3.384, 6.668], [3.886, 12.409, 14.192], [9.365, 8.872, 0.788], [7.361, 9.055, 12.612], [0.257, 3.708, 5.405], [13.314, 2.263, 2.702], [0.672, 8.665, 0.936], [9.218, 2.387, 13.21], [6.588, 14.907, 14.061], [12.212, 12.276, 7.33], [12.65, 13.943, 10.659]], "Sb": [[3.706, 2.946, 6.253], [0.163, 9.825, 6.208], [12.083, 4.371, 7.442], [3.783, 9.938, 13.105], [7.054, 12.267, 9.683], [5.583, 6.29, 6.95], [7.076, 6.372, 2.763], [11.522, 10.501, 3.752], [3.297, 7.574, 3.756], [2.472, 11.776, 3.29], [13.013, 1.286, 13.624], [9.759, 0.657, 8.451], [2.685, 2.651, 10.342], [12.825, 5.815, 2.73], [0.876, 11.296, 10.223], [7.232, 13.502, 5.671], [12.556, 5.208, 13.611], [10.707, 11.263, 12.425]], "Te": [[8.744, 10.912, 4.346], [12.583, 0.051, 8.288], [7.28, 2.099, 11.387], [5.778, 0.556, 7.053], [14.575, 11.161, 2.9], [5.842, 11.525, 7.222], [6.82, 6.383, 10.851], [13.992, 5.971, 6.194], [5.15, 13.062, 3.484], [0.695, 8.827, 8.9], [0.448, 7.509, 3.403], [9.183, 0.379, 0.032], [2.827, 5.847, 6.179], [5.419, 1.563, 0.802], [4.928, 8.548, 8.624], [8.334, 4.553, 14.421], [13.493, 7.101, 11.706], [11.102, 6.638, 9.049], [4.919, 3.596, 8.912], [4.101, 11.409, 10.609], [12.4, 11.59, 14.745], [9.311, 4.616, 9.853], [2.848, 0.926, 14.386], [13.995, 3.179, 9.417], [9.59, 5.24, 5.54], [9.254, 13.025, 7.92], [10.166, 7.552, 2.875], [9.143, 9.515, 6.802], [9.911, 8.306, 13.376], [12.931, 11.32, 10.266], [8.07, 1.697, 2.201], [14.796, 3.456, 13.875], [0.157, 4.053, 2.608], [13.148, 2.005, 5.283], [4.041, 4.321, 13.173], [6.327, 12.524, 0.432], [13.66, 15.052, 1.504], [4.011, 7.021, 10.795], [10.328, 14.136, 11.803], [14.707, 14.809, 11.975], [1.064, 4.901, 9.802], [3.865, 13.955, 12.071], [11.929, 9.373, 6.6], [13.107, 7.321, 0.36], [6.061, 3.672, 4.68], [2.923, 10.169, 5.65], [0.921, 10.158, 12.921], [11.342, 3.563, 1.592], [4.347, 5.448, 1.939], [1.282, 14.357, 5.087], [2.015, 13.633, 0.491], [10.111, 11.47, 1.212], [8.528, 9.913, 10.241], [7.753, 11.886, 13.139], [6.787, 8.661, 0.996], [9.334, 1.24, 5.723], [6.24, 8.121, 4.848], [14.981, 12.443, 7.224], [3.583, 14.212, 8.113], [11.749, 13.308, 4.69], [2.488, 1.365, 3.579], [1.575, 1.073, 8.195], [1.465, 6.425, 14.633], [11.442, 2.73, 11.696], [3.362, 9.696, 1.424]]}}, "run_times": ["melt and quench on a learned NEP in LAMMPS, and an anneal on PET-MAD-S 1.6, 6 runs (100 atoms): 651 to 1,171 s each on 4 vCPUs (AMD EPYC, Intel Xeon).", "r²SCAN+rVV10 relaxation in VASP, 6 runs (100 atoms): 673 to 1,777 s each on 16 vCPUs (AMD EPYC, Intel Xeon).", "r²SCAN response to a field in VASP, with no result, 3 runs: 61 to 184 s each on 16 vCPUs (AMD EPYC, Intel Xeon).", "r²SCAN+rVV10 elastic constants in VASP, 6 runs (100 atoms): 927 to 1,381 s each on 16 vCPUs (AMD EPYC, Intel Xeon).", "HSE06 levels in VASP, 4 runs (100 atoms): 194 to 304 s each on 16 vCPUs (AMD EPYC, Intel Xeon).", "r²SCAN optical spectrum in VASP, 4 runs (100 atoms): 474 to 1,110 s each on 16 vCPUs (AMD EPYC, Intel Xeon).", "r²SCAN response to a field in VASP (100 atoms): 4,838 s on 16 vCPUs (AMD EPYC).", "r²SCAN+rVV10 force constants in VASP (100 atoms): 1,827 s on 16 vCPUs (Intel Xeon)."]}